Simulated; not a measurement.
{"formula": "YbVO4", "space_group": "I4_1/amd", "property": "magnetic order and moments", "units": {"net spin moment": "μB per formula unit", "spin moment of Yb": "μB"}, "notes": ["An atom's calculated moment is the spin within a sphere whose radius is about 0.4 of its shortest bond. That isn't what is measured: in an ionic crystal it leaves out part of the ion's spin, a tenth in one test. So no difference from a measured moment is worked out.", "A ground state's magnetic order is among collinear orders.", "A ground state's net spin moment is of the spins alone.", "A ground state's spin moment of Yb is of the spin within an atomic sphere.", "A hybrid's magnetic order is among a few collinear orders from r²SCAN's search.", "The starting structure is a calculated one from the Materials Project, with 12 atoms in the primitive cell.", "The ground states with a U are in PBE+U (U = 2.4 eV on V).", "Each ground state has the lowest of a few collinear magnetic orders, which needn't be the real crystal's.", "A method without structure_from relaxed the crystal itself. Its time sums all of its runs on this crystal, with any search of magnetic orders. A method with structure_from starts from that ground state, whose runs its time leaves out, and so does one with relaxed_again_from, which then relaxes the crystal by its own method. Runs on elements and free atoms, which many crystals share, are mostly left out too. Machines differ, so like runs' times can differ severalfold. K-points are counted before symmetry."], "notes_on_several_methods": [{"methods": ["LDA", "AM05", "BLYP", "PBE", "PBEsol", "revPBE", "RPBE", "BEEF-vdW", "optB86b-vdW", "optB88-vdW", "PBE+D3", "rev-vdW-DF2", "revPBE+D3", "rVV10", "vdW-DF-cx", "vdW-DF2", "vdW-DF3-opt2"], "note": "The ground state's runs didn't search the filling of the open d or f shell, so a state of lower energy, perhaps with a gap, may have been missed."}], "calculated": {"the local density approximation": [{"method": "LDA", "program": "our DFT code", "values": {"magnetic order": "ferromagnetic", "net spin moment": 1.0, "spin moment of Yb": 0.83}, "vCPU_hours": 4.8, "longest_run": "Our DFT code, LDA relaxation (48 atoms, 144 k-points, spin-polarised, 5 steps): 5.5 min on 16 vCPUs (AMD EPYC)"}], "GGAs": [{"method": "AM05", "program": "VASP 6.6.1", "values": {"magnetic order": "ferromagnetic", "net spin moment": 1.0, "spin moment of Yb": 0.81}}, {"method": "BLYP", "program": "our DFT code", "values": {"magnetic order": "ferromagnetic", "net spin moment": 1.0, "spin moment of Yb": 0.8}, "vCPU_hours": 4.8, "longest_run": "Our DFT code, BLYP relaxation (24 atoms, 108 k-points, spin-polarised, 6 steps): 4.0 min on 16 vCPUs (AMD EPYC)"}, {"method": "PBE", "program": "our DFT code", "values": {"magnetic order": "ferromagnetic", "net spin moment": 1.0, "spin moment of Yb": 0.81}, "vCPU_hours": 21, "longest_run": "Our DFT code, PBE relaxation (24 atoms, 128 k-points, spin-polarised, 6 steps): 15 min on 16 vCPUs (AMD EPYC)"}, {"method": "PBEsol", "program": "our DFT code", "values": {"magnetic order": "ferromagnetic", "net spin moment": 1.0, "spin moment of Yb": 0.83}, "vCPU_hours": 13, "longest_run": "Our DFT code, PBEsol relaxation (48 atoms, 144 k-points, spin-polarised, 5 steps): 11 min on 16 vCPUs (Intel Xeon)"}, {"method": "revPBE", "program": "our DFT code", "values": {"magnetic order": "ferromagnetic", "net spin moment": 1.0, "spin moment of Yb": 0.8}, "vCPU_hours": 171, "longest_run": "Our DFT code, revPBE relaxation (48 atoms, 128 k-points, spin-polarised, 6 steps): 1.9 h on 32 vCPUs (AMD EPYC)"}, {"method": "RPBE", "program": "our DFT code", "values": {"magnetic order": "ferromagnetic", "net spin moment": 1.0, "spin moment of Yb": 0.79}, "vCPU_hours": 26, "longest_run": "Our DFT code, RPBE relaxation (24 atoms, 108 k-points, spin-polarised, 7 steps): 11 min on 16 vCPUs (AMD EPYC)"}], "GGAs with dispersion forces": [{"method": "BEEF-vdW", "program": "VASP 6.6.1", "qualified_as": {"magnetic order": "undecided"}, "values": {"magnetic order": "ferromagnetic", "net spin moment": 1.0, "spin moment of Yb": 0.77}}, {"method": "optB86b-vdW", "program": "VASP 6.6.1", "values": {"magnetic order": "ferromagnetic", "net spin moment": 1.0, "spin moment of Yb": 0.82}}, {"method": "optB88-vdW", "program": "VASP 6.6.1", "values": {"magnetic order": "ferromagnetic", "net spin moment": 1.0, "spin moment of Yb": 0.83}}, {"method": "PBE+D3", "program": "our DFT code", "values": {"magnetic order": "ferromagnetic", "net spin moment": 1.0, "spin moment of Yb": 0.84}, "vCPU_hours": 47, "longest_run": "Our DFT code, PBE+D3 relaxation (48 atoms, 144 k-points, spin-polarised, 6 steps): 72 min on 32 vCPUs (AMD EPYC)"}, {"method": "rev-vdW-DF2", "program": "VASP 6.6.1", "values": {"magnetic order": "ferromagnetic", "net spin moment": 1.0, "spin moment of Yb": 0.82}}, {"method": "revPBE+D3", "program": "our DFT code", "values": {"magnetic order": "ferromagnetic", "net spin moment": 1.0, "spin moment of Yb": 0.84}, "vCPU_hours": 10, "longest_run": "Our DFT code, revPBE+D3 single point (24 atoms, 288 k-points, spin-polarised): 6.2 min on 32 vCPUs (AMD EPYC)"}, {"method": "rVV10", "program": "VASP 6.6.1", "qualified_as": {"magnetic order": "undecided"}, "values": {"magnetic order": "ferromagnetic", "net spin moment": 1.0, "spin moment of Yb": 0.86}}, {"method": "vdW-DF-cx", "program": "VASP 6.6.1", "values": {"magnetic order": "ferromagnetic", "net spin moment": 1.0, "spin moment of Yb": 0.82}}, {"method": "vdW-DF2", "program": "VASP 6.6.1", "qualified_as": {"magnetic order": "undecided"}, "values": {"magnetic order": "ferromagnetic", "net spin moment": 1.0, "spin moment of Yb": 0.85}}, {"method": "vdW-DF3-opt2", "program": "VASP 6.6.1", "values": {"magnetic order": "ferromagnetic", "net spin moment": 1.0, "spin moment of Yb": 0.82}}], "meta-GGAs": [{"method": "LAK", "program": "VASP 6.6.1", "qualified_as": {"magnetic order": "undecided"}, "values": {"magnetic order": "ferromagnetic", "net spin moment": 1.0, "spin moment of Yb": 0.97}}, {"method": "MS2", "program": "VASP 6.6.1", "qualified_as": {"magnetic order": "undecided"}, "values": {"magnetic order": "ferromagnetic", "net spin moment": 1.0, "spin moment of Yb": 0.95}}, {"method": "r²SCAN", "program": "our DFT code", "qualified_as": {"magnetic order": "undecided"}, "caution": "Some of these results are doubtful; see the notes after them.", "values": {"magnetic order": "ferrimagnetic", "net spin moment": 0.0, "spin moment of Yb": 0.96}, "vCPU_hours": 43, "H100_GPU_hours": 0.3, "longest_run": "Our DFT code, r²SCAN relaxation (48 atoms, 4×4×4 k-mesh, spin-polarised, 6 steps): 24 min on 32 vCPUs (AMD EPYC)", "notes_on_the_results": {"notes": ["In our runs on such 4f spins, the parallel order and the best opposed one mostly lie within a few meV, so a difference this large probably comes from another filling of the 4f orbitals. It isn't counted as a coupling of the spins, and the order is in doubt."]}}, {"method": "r²SCAN+D3", "program": "our DFT code", "qualified_as": {"magnetic order": "undecided"}, "values": {"magnetic order": "ferromagnetic", "net spin moment": 1.0, "spin moment of Yb": 0.96}, "vCPU_hours": 58, "longest_run": "Our DFT code, r²SCAN+D3 relaxation (48 atoms, 4×4×4 k-mesh, spin-polarised, 4 steps): 38 min on 32 vCPUs (AMD EPYC)"}, {"method": "r²SCAN+D4", "program": "our DFT code", "qualified_as": {"magnetic order": "undecided"}, "values": {"magnetic order": "ferromagnetic", "net spin moment": 1.0, "spin moment of Yb": 0.96}, "vCPU_hours": 42, "longest_run": "Our DFT code, r²SCAN+D4 relaxation (24 atoms, 63 k-points, spin-polarised, 6 steps): 20 min on 16 vCPUs (Intel Xeon)"}, {"method": "SCAN", "program": "VASP 6.6.1", "qualified_as": {"magnetic order": "undecided"}, "caution": "Some of these results are doubtful; see the notes after them.", "values": {"magnetic order": "ferromagnetic", "net spin moment": 1.0, "spin moment of Yb": 0.96}, "notes_on_the_results": {"notes": ["In our runs on such 4f spins, the parallel order and the best opposed one mostly lie within a few meV, so a difference this large probably comes from another filling of the 4f orbitals. It isn't counted as a coupling of the spins, and the order is in doubt."]}}], "functionals with a Hubbard U": [{"method": "PBE+U", "program": "our DFT code", "values": {"magnetic order": "ferromagnetic", "net spin moment": 1.0, "spin moment of Yb": 0.81}, "vCPU_hours": 62, "longest_run": "Our DFT code, PBE+U relaxation (24 atoms, 128 k-points, spin-polarised, 7 steps): 23 min on 16 vCPUs (Intel Xeon)"}], "hybrid functionals": [{"method": "B3LYP", "program": "our DFT code", "qualified_as": {"magnetic order": "undecided"}, "values": {"magnetic order": "ferromagnetic", "net spin moment": 1.0, "spin moment of Yb": 0.99}, "vCPU_hours": 65, "longest_run": "Our DFT code, B3LYP relaxation (24 atoms, 32 k-points, spin-polarised, 7 steps): 54 min on 16 vCPUs (AMD EPYC)"}, {"method": "HSE06", "program": "our DFT code", "qualified_as": {"magnetic order": "undecided"}, "values": {"magnetic order": "ferromagnetic", "net spin moment": 1.0, "spin moment of Yb": 0.99}, "vCPU_hours": 56, "longest_run": "Our DFT code, HSE06 relaxation (24 atoms, 32 k-points, spin-polarised, 7 steps): 46 min on 16 vCPUs (AMD EPYC)"}, {"method": "HSE06+D3", "program": "our DFT code", "qualified_as": {"magnetic order": "undecided", "net spin moment": "in its own antiferromagnetic order"}, "values": {"magnetic order": "antiferromagnetic", "net spin moment": 0.0, "spin moment of Yb": 0.99}, "vCPU_hours": 81, "longest_run": "Our DFT code, HSE06+D3 relaxation (24 atoms, 32 k-points, spin-polarised, 6 steps): 50 min on 16 vCPUs (AMD EPYC)"}, {"method": "HSEsol", "program": "our DFT code", "qualified_as": {"magnetic order": "undecided"}, "values": {"magnetic order": "ferromagnetic", "net spin moment": 1.0, "spin moment of Yb": 0.99}, "vCPU_hours": 85, "longest_run": "Our DFT code, HSEsol relaxation (24 atoms, 32 k-points, spin-polarised, 7 steps): 86 min on 16 vCPUs (Intel Xeon)"}, {"method": "PBE0", "program": "our DFT code", "qualified_as": {"magnetic order": "undecided"}, "values": {"magnetic order": "ferromagnetic", "net spin moment": 1.0, "spin moment of Yb": 0.99}, "vCPU_hours": 83, "longest_run": "Our DFT code, PBE0 relaxation (24 atoms, 32 k-points, spin-polarised, 7 steps): 59 min on 16 vCPUs (AMD EPYC)"}, {"method": "r²SCAN0", "program": "our DFT code", "qualified_as": {"magnetic order": "undecided"}, "values": {"magnetic order": "ferromagnetic", "net spin moment": 1.0, "spin moment of Yb": 1.0}, "vCPU_hours": 78, "longest_run": "Our DFT code, r²SCAN0 relaxation (24 atoms, 32 k-points, spin-polarised, 7 steps): 64 min on 16 vCPUs (AMD EPYC)"}, {"method": "r²SCANh", "program": "our DFT code", "qualified_as": {"magnetic order": "undecided"}, "values": {"magnetic order": "ferromagnetic", "net spin moment": 1.0, "spin moment of Yb": 0.99}, "vCPU_hours": 75, "longest_run": "Our DFT code, r²SCANh relaxation (24 atoms, 32 k-points, spin-polarised, 7 steps): 76 min on 16 vCPUs (AMD EPYC)"}]}, "without_a_value": [{"methods": ["revTPSS in VASP"], "why": "It gave no result. It was stopped before it finished."}, {"methods": ["r²SCAN-L in VASP"], "why": "Our set-up doesn't run it."}, {"methods": ["OFR2 in VASP"], "why": "Our set-up doesn't run it."}]}